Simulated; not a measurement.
{"formula": "CaFe2SiP", "space_group": "I4mm", "property": "relaxed structure and formation energy", "method": {"name": "r²SCAN", "program": "dft", "known_error": "On magnetic metals in our tests, it missed measured formation enthalpies by 0.08 eV per atom and volumes by 2% on average. Its competing phases and elements may have used any of our builds. Put on one zero, their energies agreed within 0.13 meV per atom in nine of ten, but about one magnetic run in fifty ended in another state."}, "notes": ["A learned potential took the relaxation's first steps, and DFT finished it. No distortion of lower symmetry was looked for, except any that an order of spins or orbitals brings, so the crystal may be unstable against one.", "The hull is built from a list of measured and predicted phases of these elements, in the same method. Most of those were relaxed by a learned potential and then loosely by DFT, which in a few left the potential's cell as it was.", "In our tests the cohesive energies of 22 transition metals missed by 0.4 eV per atom on average, and a compound carries its elements' errors in proportion.", "The states at the Fermi level are averaged over about 0.1 eV.", "Our list of phases has no other structure of this formula, so none was compared.", "r²SCAN puts the magnetic metals Cr, Fe and Co too low in energy beside many of their compounds, so one that has been made can seem unstable, most of all where that element is among its competing phases. In our tests, the formation energies of CoSb, Co₂P, Zr₂Co, HfCo₂, FeGe, FeSi and Cr₃Si lay about 0.1 to 0.2 eV per atom above measured ones, but those of Pt's alloys with Cr or Fe (CrPt₃, FePt, FePt₃ and Fe₃Pt) lay about as far below.", "r²SCAN can give a metal moments that are too large, or that the real one lacks, and can choose the wrong order."], "values": {"formation_energy_eV_per_atom": -0.578, "energy_above_hull_meV_per_atom": 97, "cohesive_energy_eV_per_atom": 4.47, "band_gap_eV": 0.0, "states_at_fermi_level_per_eV_per_atom": 0.22, "unenhanced_sommerfeld_coefficient_mJ_per_K2_per_mol_of_atoms": 0.51, "density_g_per_cm3": 4.56, "volume_Å3_per_atom": 15.36, "magnetic_order": "ferromagnetic", "kind_of_order_is_decided_in_this_method": true, "net_moment_μB_per_formula_unit": 4.98, "dimensions_of_bonding": 3, "is_polar": true, "nearest_neighbours_Å": {"Fe–Si": 2.37, "Si–P": 2.37, "Ca–P": 2.96}, "neighbours": {"Ca": "4 P at 2.96 Å and 4 Si at 3.00 Å", "Fe": "2 Si at 2.37 Å, 2 P at 2.38 Å and 4 Fe at 2.73 Å", "Si": "4 Fe at 2.37 Å, 1 P at 2.37 Å and 4 Ca at 3.00 Å", "P": "1 Si at 2.37 Å, 4 Fe at 2.38 Å and 4 Ca at 2.96 Å"}, "shortest_distances_of_other_pairs_Å": {"Ca–Fe": 3.18, "Ca–Ca": 3.86, "Si–Si": 3.86}, "lowest_mixture_of_other_formulas": [{"formula": "Fe3Si", "space_group": "Pm-3n", "share_of_atoms": 0.5, "formation_energy_eV_per_atom": -0.217, "structure_is_from": "our own calculations"}, {"formula": "Ca4SiP4", "space_group": "P-43n", "share_of_atoms": 0.45, "formation_energy_eV_per_atom": -1.228, "structure_is_from": "the Materials Project"}, {"formula": "FeSi", "space_group": "P2_13", "share_of_atoms": 0.05, "formation_energy_eV_per_atom": -0.276, "structure_is_from": "the Materials Project"}], "energy_above_that_mixture_meV_per_atom": 97}, "structure": {"cell": {"a": 3.863, "c": 10.293}, "sites": [["Ca", "2a", 0, 0, 0], ["Fe", "4b", 0, 0.5, 0.2455], ["Si", "2a", 0, 0, 0.3795], ["P", "2a", 0, 0, 0.6102]], "relaxed_in": "r²SCAN", "before_relaxation": {"source": "a calculated one, made by putting other elements into a structure from the Materials Project or the Crystallography Open Database and relaxing it with the learned potential PET-OMat", "space_group": "I4mm", "cell": {"a": 3.908, "c": 9.626}, "sites": [["Ca", "2a", 0, 0, 0], ["Fe", "4b", 0, 0.5, 0.245], ["Si", "2a", 0, 0, 0.3635], ["P", "2a", 0, 0, 0.6358]]}}, "notes_on_the_results": {"notes": ["Through its 4 P, Ca shares edges with 4 Ca, and corners with 4 Ca (Ca–P–Ca 135°). That count leaves out Fe and Si.", "The formation energy is relative to fcc Ca, ferromagnetic bcc Fe, diamond Si and black P (measured enthalpies usually start from red P or else from white P, which lies higher).", "The Fe₃Si in the mixture lies 15 meV per atom below a measured form, which is in space group Fm-3m (COD 9015475)."]}, "run_times": {"relaxation_and_ground_state": ["r²SCAN single point, 22 runs: from 11 s (5 atoms, 512 k-points, light settings) to 42 s (10 atoms, 200 k-points, spin-polarised, light settings) on 4 vCPUs (Intel Xeon), summing to 8.4 min.", "r²SCAN single point, 5 runs (spin-polarised): from 8 s (10 atoms, 588 k-points) to 38 s (20 atoms, 128 k-points, light settings) on 16 vCPUs, summing to 95 s.", "r²SCAN relaxation, 3 runs (5 atoms, 512 k-points): from 17 s (7 steps) to 64 s (spin-polarised, 6 steps) on 4 vCPUs (Intel Xeon), summing to 1.9 min.", "r²SCAN relaxation, 3 runs (10 atoms, 256 k-points, spin-polarised): from 15 s (5 steps) to 31 s (8 steps) on 16 vCPUs, summing to 65 s.", "r²SCAN single point with band energies (5 atoms, 1,125 k-points, bands at 284 k-points, spin-polarised): 23 s on 16 vCPUs (Intel Xeon).", "Together these used 90 vCPU-minutes."]}}